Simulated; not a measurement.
{"series": "Loss of OH from Ti(OH)ₙF₄₋ₙ as a radical, in the gas", "what_changes": "the number of OH ligands, n", "about": "These values are gathered from the members' own records, and the series may have further members that aren't given here. A pair of members is compared in the methods that have both. The methods disagree on it if two put it in opposite orders, each by more than any stated margin, and it's otherwise too close to tell if one is within that margin. Signs are counted likewise. A percentage is null where the mean size is within the margin. Agreement between methods doesn't show that they're right.", "quantities": [{"quantity": "the reaction's enthalpy at 298 K, in kJ/mol", "methods_and_checks": ["Single points, in Gaussian bases, on PBE0-D3(BJ) structures, with shared vibrational and spin–orbit terms. CCSD(T) is in a triple-zeta basis, with MP2's correction to quadruple zeta. A member may never have been made. The check that follows covers only the members that are marked as within it. On 30 measured transition metals' bond enthalpies (nearly all to F, Cl or methyl, and none of them to Zr or Hf), ωB97M-V is off by a mean of 18 kJ/mol (4.8%), and passes the marks that were set beforehand."], "members": [{"member": "TiF3(OH)", "ωB97M-V": 431.7, "PBE0-D3(BJ)": 433.9, "r²SCAN-D4": 463.9, "ωB97M(2)": 445.6, "CCSD(T)": 446.0}, {"member": "TiF2(OH)2", "ωB97M-V": 428.5, "PBE0-D3(BJ)": 431.0, "r²SCAN-D4": 460.4, "ωB97M(2)": 442.1, "CCSD(T)": 442.8}, {"member": "TiF(OH)3", "ωB97M-V": 427.2, "PBE0-D3(BJ)": 430.0, "r²SCAN-D4": 458.4, "ωB97M(2)": 440.8, "CCSD(T)": 441.9}, {"member": "Ti(OH)4", "ωB97M-V": 424.6, "PBE0-D3(BJ)": 427.0, "r²SCAN-D4": 453.9, "ωB97M(2)": 438.3, "CCSD(T)": 440.4}], "agreement": {"margin": 4.0, "all methods": {"on_each_member's_sign": {"agree": 4, "disagree": 0}, "on_each_pair's_order": {"agree": 1, "disagree": 0, "too_close_to_tell": 5}}, "PBE0-D3(BJ) against ωB97M-V": {"on_each_member's_sign": {"agree": 4, "disagree": 0}, "on_each_pair's_order": {"agree": 1, "disagree": 0, "too_close_to_tell": 5}, "mean_difference": 2.47, "mean_absolute_difference_as_percent_of_the_mean_size": 0.6, "mean_absolute_difference_in_changes_between_members_as_percent_of_their_mean_size": null}, "r²SCAN-D4 against ωB97M-V": {"on_each_member's_sign": {"agree": 4, "disagree": 0}, "on_each_pair's_order": {"agree": 2, "disagree": 0, "too_close_to_tell": 4}, "mean_difference": 31.1, "mean_absolute_difference_as_percent_of_the_mean_size": 7.3, "mean_absolute_difference_in_changes_between_members_as_percent_of_their_mean_size": null}, "ωB97M(2) against ωB97M-V": {"on_each_member's_sign": {"agree": 4, "disagree": 0}, "on_each_pair's_order": {"agree": 2, "disagree": 0, "too_close_to_tell": 4}, "mean_difference": 13.7, "mean_absolute_difference_as_percent_of_the_mean_size": 3.2, "mean_absolute_difference_in_changes_between_members_as_percent_of_their_mean_size": null}, "CCSD(T) against ωB97M-V": {"on_each_member's_sign": {"agree": 4, "disagree": 0}, "on_each_pair's_order": {"agree": 2, "disagree": 0, "too_close_to_tell": 4}, "mean_difference": 14.8, "mean_absolute_difference_as_percent_of_the_mean_size": 3.5, "mean_absolute_difference_in_changes_between_members_as_percent_of_their_mean_size": null}}}, {"quantity": "the length of the bond that breaks, in Å", "methods_and_checks": ["Relaxed in PBE0-D3(BJ), in the DFT code. On 33 measured gas-phase bond lengths, PBE0-D3(BJ) is off by a mean of 0.009 Å (0.5%), and passes the marks that were set beforehand."], "members": [{"member": "TiF3(OH)", "PBE0-D3(BJ)": 1.766}, {"member": "TiF2(OH)2", "PBE0-D3(BJ)": 1.781}, {"member": "TiF(OH)3", "PBE0-D3(BJ)": 1.79}, {"member": "Ti(OH)4", "PBE0-D3(BJ)": 1.802}]}]}